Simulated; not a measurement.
{"formula": "CdAl2I8", "space_group": "C2/m", "property": "spin–orbit splittings at the band edges", "method": {"name": "r²SCAN with spin–orbit coupling", "program": "dft", "known_error": "In our tests on 11 semiconductors with no atom heavier than tellurium, r²SCAN's split-off energies were typically 5% under the measured ones (in Carrier and Wei, arXiv:cond-mat/0403409), while its gaps are usually too narrow, and its spin splittings have had only one test against measurement (Sakano et al., arXiv:1205.3005)."}, "notes": ["The bands, and so the gap, were made self-consistent with spin–orbit coupling, with no atom moved.", "The crystal has an inversion, which with time reversal keeps every level twofold, so no band's spins are split.", "Coordinates of k are in the reciprocal axes of the conventional cell.", "The remaining notes are on the crystal's structure and ground state.", "The crystal lies 8 meV per atom above another structure of this formula, one built by analogy with a form of CdAl₂Cl₈, in space group Pc.", "The gap of a halide in r²SCAN+rVV10 is typically 25 to 35% too narrow, by our tests.", "With spin–orbit coupling a gap in r²SCAN+rVV10 is usually too narrow, so it needn't be nearer the real one than the gap without."], "caution": "The crystal's structure or ground state is in some doubt; see the notes after the results.", "structure": {"cell": {"a": 14.67, "b": 8.687, "c": 6.908, "beta": 92.29}, "sites": [["Cd", "2a", 0, 0, 0], ["Al", "4i", 0.1755, 0, 0.6221], ["I", "4i", 0.1763, 0, 0.2522], ["I", "4i", 0.3388, 0, 0.7421], ["I", "8j", 0.0866, 0.2327, 0.7514]], "relaxed_in": "r²SCAN+rVV10", "starting_structure": "a calculated one from the Open Quantum Materials Database"}, "values": {"r²SCAN_gap_without_the_coupling_eV": 2.72, "r²SCAN_gap_with_the_coupling_eV": 2.52, "valence_top_at": "near k = (0.17, 0, 0)", "conduction_bottom_at": "near k = (0.08, 0, 0.38)", "valence_spin_splitting_meV": 0, "valence_spin_splitting_coefficient_α_eV_Å": 0, "conduction_spin_splitting_meV": 0, "conduction_spin_splitting_coefficient_α_eV_Å": 0}, "ground_state": {"method": "r²SCAN+rVV10", "program": "dft", "energy_above_hull_meV_per_atom": 8, "magnetic_order": "none"}, "notes_on_the_results": {"notes": ["Without the coupling, neither edge is a threefold level that lies clear of the other bands, so no split-off energy is given.", "The remaining notes are on the crystal's structure and ground state.", "The crystal's relaxation moved far from the starting structure."]}, "run_times": {"this_property": ["r²SCAN single point, 2 runs (11 atoms): 10 s (24 k-points) and 37 s (90 k-points) on 4 vCPUs (Intel Xeon).", "r²SCAN single point with band energies (11 atoms, 24 k-points, bands at 66 k-points): 25 s on 16 vCPUs (Intel Xeon).", "r²SCAN single point with band energies, 2 runs (11 atoms, 24 k-points): 22 s (bands at 11 k-points) and 39 s (bands at 30 k-points) on 4 vCPUs (Intel Xeon).", "r²SCAN+SOC single point with band energies (11 atoms, 24 k-points, with a search for the band edges over many further k-points): 20 s on 16 vCPUs (Intel Xeon).", "Together these used 19 vCPU-minutes."]}}